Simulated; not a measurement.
{"formula": "K2NaInH6", "space_group": "Fm-3m", "property": "orbital make-up of the electronic states", "method": {"name": "r²SCAN, with Löwdin's projections of the states", "program": "our DFT code", "known_error": "In our tests on 61 crystals, our DFT code and VASP agreed within 0.05 eV on a centre and 1 point on a share nine times in ten, but another choice of orbitals often changes a share by 10 to 60% of itself, and typically moves a centre by 0.1 eV, or by 0.3 for an early metal's d and 0.7 for a metal's p."}, "notes": ["Our DFT code projects the states on free atoms' orbitals, made orthogonal by Löwdin's method, and our own script averages over energy, so counts and shares are approximate.", "A shell's centre is the mean energy of the middle 80% of its filled states, over all its element's atoms, and its marks are the means around their 10% and 90% points. Its count includes its share of the bonds, so a formally empty shell has one too.", "Energies are from the valence-band top, and states are counted down to −12 eV, or −17 for K 3p, In 5s and In 5p. A shell may have gaps between its marks, so its centre is a mean and needn't be a level. Weight in a distant band can pull a mark far out, and the centre too.", "The shares of the highest filled and the lowest empty state are means over any states that are degenerate with them. Those within 0.3 eV can differ, since a flatter band nearby can outweigh that state.", "These states are calculated without spin–orbit coupling, which would split In 5p.", "The remaining notes are on the crystal's structure and ground state.", "The gap in r²SCAN is typically 20 to 30% too narrow, by our tests."], "caution": "Some of these results are doubtful; see the notes after them.", "structure": {"cell": {"a": 8.389}, "sites": [["K", "8c", 0.25, 0.25, 0.25], ["Na", "4a", 0, 0, 0], ["In", "4b", 0.5, 0.5, 0.5], ["H", "24e", 0.2676, 0, 0]], "relaxed_in": "r²SCAN", "starting_structure": "a calculated one from the Alexandria database"}, "values": {"filled_shells": {"K 3p": {"electrons_per_atom": 6.0, "centre_eV": -13.76, "lower_mark_eV": -13.9, "upper_mark_eV": -13.6}, "In 5s": {"electrons_per_atom": 0.9, "centre_eV": -6.43, "lower_mark_eV": -6.7, "upper_mark_eV": -6.2}, "In 5p": {"electrons_per_atom": 2.1, "centre_eV": -3.03, "lower_mark_eV": -3.7, "upper_mark_eV": -2.7}, "H 1s": {"electrons_per_atom": 1.4, "centre_eV": -2.19, "lower_mark_eV": -5.3, "upper_mark_eV": -0.4}}, "shares_within_0.3_eV_of_the_valence_band_top_percent": {"H 1s": 95, "the rest": 4}, "shares_within_0.3_eV_of_the_conduction_band_bottom_percent": {"In 5s": 53, "H 1s": 5, "In 5p": 1, "the rest": 42}, "shares_of_the_highest_filled_state_percent": {"H 1s": 97, "the rest": 3}, "shares_of_the_lowest_empty_state_percent": {"In 5s": 55, "H 1s": 3, "the rest": 43}}, "ground_state": {"method": "r²SCAN", "program": "our DFT code", "energy_above_hull_meV_per_atom": 16, "magnetic_order": "none"}, "notes_on_the_results": {"notes": ["The highest energy at which K 3p holds most of the states is −13.60 eV, and the next band begins 6.65 eV above that.", "The rest of the states lies in shells that aren't named, such as most elements' outer s, or in no orbital, as between the atoms. At the conduction-band bottom it is so large that the named shells are a poor description. Most metals' empty p shells aren't projected on, so their neighbours' counts and shares take in part of that weight."]}, "run_times": {"this_property": ["Our DFT code, r²SCAN single point with density of states (10 atoms, 5×5×5 k-mesh, 12×12×12 k-mesh for the density of states): 7 s on 16 vCPUs (Intel Xeon)."]}}